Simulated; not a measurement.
{"formula": "Sc6MgHf", "space_group": "P4/mmm", "property": "magnetic ground state among collinear orders", "method": {"name": "r²SCAN", "program": "dft", "known_error": "On metals with no moment on V to Ni or in an f shell in our tests, it told rightly whether a magnet has a net moment or is an antiferromagnet in 4 of 7, gave moments to 7 of 18 that have no magnetic order, and made weak magnets' moments several times too large. Its competing phases and elements may have used any of our builds. Put on one zero, their energies agreed within 0.13 meV per atom in nine of ten, but about one magnetic run in fifty ended in another state."}, "notes": ["The moments are spins alone, and a site's is that within a sphere whose radius is about 0.4 of its atom's shortest bond.", "A label such as Sc1 counts that element's sites, in the structure's order.", "The values with spin–orbit coupling rest on a further run, with no atom moved and the spins started along c. All the others leave it out.", "The polarisation is averaged over about 0.1 eV."], "caution": "Some of these results are doubtful; see the notes after them.", "values": {"magnetic_order": "ferromagnetic", "kind_of_order_is_decided_in_this_method": false, "net_moment_μB_per_formula_unit": 1.45, "magnetisation_T": 0.087, "site_moments_μB": {"Sc1": [0.55, 0.26], "Sc2": -0.11, "Sc3": [0.4, -0.12], "Mg": [0.07, 0.04], "Hf": 0.08}, "spin_polarisation_at_fermi_level_percent": 11, "with_spin_orbit": {"sizes_of_spin_moments_μB": {"Sc": {"from": 0.11, "to": 0.53}}, "net_spin_moment_μB_per_formula_unit": 1.38}, "without_it_on_the_same_k_points": {"sizes_of_spin_moments_μB": {"Sc": {"from": 0.11, "to": 0.53}}, "net_spin_moment_μB_per_formula_unit": 1.38}, "list_of_orders": [{"order": "parallel spins", "energy_meV_per_magnetic_atom": -1.6}, {"order": "parallel spins (0.3 μB on only 1/5 of the Sc)", "energy_meV_per_magnetic_atom": 0}, {"order": "parallel spins (0.3 μB on only 2/5 of the Sc)", "energy_meV_per_magnetic_atom": 0.0}, {"order": "spins opposed in all of the Sc1–Sc1 pairs at 4.60 Å (0.6 μB on only 1/5 of the Sc)", "energy_meV_per_magnetic_atom": 0.1}]}, "structure": {"cell": {"a": 4.613, "c": 9.113}, "sites": [["Sc", "1a", 0, 0, 0], ["Sc", "1b", 0, 0, 0.5], ["Sc", "4i", 0, 0.5, 0.258], ["Mg", "1c", 0.5, 0.5, 0], ["Hf", "1d", 0.5, 0.5, 0.5]], "relaxed_in": "r²SCAN", "starting_structure": "a calculated one from the Alexandria database"}, "ground_state": {"method": "r²SCAN", "program": "dft", "energy_above_hull_meV_per_atom": 75}, "notes_on_the_results": {"notes": ["By their coarse meshes of k-points, the list's energies can be several meV off.", "The magnetic order is undecided, since no other order was obtained on this structure. The values are for the one that reached it. DFT often gives a metal weak moments that the real one lacks, so this one's may not be real.", "This is the lowest state found from eight collinear starts. The list's distances and energies, per magnetic atom, are from rougher runs with fewer k-points, on the structure to which parallel spins first relaxed. The lowest of them is this state. The list leaves out further states, from +0.2 up. The atoms that count as magnetic here are 5/12 of the Sc.", "Parallel spins gain 4.1 meV per magnetic atom by a distortion that changes the crystal's symmetry, to which an opposed start led. No other order was obtained there, so none is compared with it.", "A distortion to a lower symmetry shifts atoms by up to 0.03 Å, which is averaged out in the structure that is given."]}}